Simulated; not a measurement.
{"formula": "Ba2BN2F", "space_group": "Pnma", "property": "point defect", "of": {"defect": "O on N's site", "site": ["N", "4c", 0.3111, 0.25, 0.7397]}, "method": {"name": "HSE06 supercell at one k-point, with the atoms held where r²SCAN left them after a search in PBEsol, and corrected for its size", "program": "VASP 6.6.1, with our DFT code for the band gap and the permittivities, and pydefect 0.10.1 for the correction"}, "notes": ["Charges from +1 to −1 were calculated, in a supercell of 72 atoms whose images lie 10.5 Å apart. There, at one mean-value k-point, away from Γ, VASP relaxed eleven defect structures with PBEsol, and then, with r²SCAN, the best at each charge that the defect held. A relaxation stops, often at its first step in the second functional, once it is predicted to gain under 4 meV more in the first or 8 meV in the second, and that gain is counted. One that runs out of steps may have up to 50 meV left. The size correction (after Kumagai and Oba) uses a static permittivity of 12.8 to 13.0 by axis. Of two sites it is on the one that is lowest at a charge of +1, by 0.21 eV in PBEsol. Its other charges were started only there, and on another site its levels may differ.", "Only the nearest neighbours are listed, so longer bonds may be left out.", "The remaining notes are on the crystal's structure and ground state.", "The gap in r²SCAN is typically 20 to 30% too narrow, by our tests."], "caution": "Some of these results are doubtful; see the notes after them.", "values": {"host_band_gap_eV": 3.69, "stable_charges": null, "transition_levels": [{"charges": "+1/-1", "above_valence_band_eV": null, "below_conduction_band_eV": null}]}, "structure": {"cell": {"a": 10.607, "b": 4.192, "c": 10.536}, "sites": [["Ba", "4c", 0.0287, 0.25, 0.1654], ["Ba", "4c", 0.1777, 0.25, 0.5144], ["B", "4c", 0.2226, 0.25, 0.8299], ["N", "4c", 0.1422, 0.25, 0.9293], ["N", "4c", 0.3111, 0.25, 0.7397], ["F", "4c", 0.4495, 0.25, 0.0949]], "relaxed_in": "r²SCAN", "starting_structure": "a guess, made by putting other elements into another crystal's structure, and relaxing or resizing it with learned potentials"}, "ground_state": {"method": "r²SCAN", "program": "our DFT code", "energy_above_hull_meV_per_atom": 0, "magnetic_order": "none"}, "notes_on_the_results": {"notes": ["VASP then ran HSE06 on four of the defect's structures and on the perfect cell, with the atoms held. Those are the states that were stable in r²SCAN or might become so, and the hybrid hasn't tested any other charge. The valence-band top is the perfect cell's highest level, moved by r²SCAN's step from its k-point to the true top, and the gap of 3.7 eV is HSE06's by our DFT code.", "As the Fermi level rises through the gap, the defect's charge seems to go from +1 to −1. (+1/−1) isn't settled: at a charge of 0, the study in r²SCAN, with self-interaction taken out, traps its electron, and the hybrid binds it less than that study does, and by under 0.6 eV if at all, on a structure from that study. Whatever that state's energy, the charges +1 and −1 cross 3.15 eV above the valence-band top and 0.54 eV below the conduction-band bottom, so the donor level is at least that deep. The charge of −1 may not be stable at all, since the state at a charge of 0 may lie lower.", "Counting from the valence-band top, the study from r²SCAN's energies, in the same gap, has (+1/0) at 2.59 eV; (0/−1) unsettled at 3.56 eV. That study's energy at a charge of 0 isn't plain r²SCAN's, whose self-interaction tends to spread a carrier. The trapped electron's energy is taken from its orbital, as calculated in the same structure without that carrier. Not all of that study's levels are settled.", "At a charge of +1, it has 1 B at 1.30 Å, where N had 1 B at 1.34 Å. At a charge of −1, it has 1 B at 1.42 Å, where N had 1 B at 1.34 Å, and lies 0.4 Å off the site.", "With self-interaction taken out, the study in r²SCAN traps an electron 1.10 eV from the conduction-band bottom, at a charge of 0. Methods can differ by half an eV or more on such a carrier, even on one structure.", "These further numbers aren't settled. A state at a charge of 0 isn't counted, since a carrier is bound less than in r²SCAN with its self-interaction taken out. If it is counted, then by HSE06's own states, at +1, 0 and −1, the metastable (+1/0) lies 0.53 eV below the conduction-band bottom.", "HSE06 often makes so wide a gap too narrow, by a few tenths of an eV or, in the widest, by over 2 eV, so levels may lie further from one edge or both than is given, and one just inside the true gap may be missed."], "on_the_method": {"known_error": "Twenty donors' levels were 0.13 eV from measured ones on average, but the eight deeper than 0.1 eV were 0.3 off and the worst 1.2."}}, "run_times": {"this_property": ["Our DFT code, r²SCAN single point (24 atoms, 24 k-points): 17 s on 4 vCPUs (AMD EPYC).", "Our DFT code, HSE06 single point with band energies (24 atoms, 32 k-points, bands at 1 k-point): 1.7 min on 32 vCPUs (AMD EPYC).", "Our DFT code, r²SCAN single point with band energies (24 atoms, 63 k-points, bands at 4 k-points): 26 s on 4 vCPUs (AMD EPYC).", "Our DFT code, r²SCAN DFPT Γ-point phonons, permittivity and Born charges with their ground state (24 atoms, 32 k-points, further k-points of its own for the field's response): 66 s on 16 vCPUs (AMD EPYC).", "pydefect, finite-size charge corrections, 18 runs: 2 to 7 s each on 4 vCPUs (AMD EPYC), summing to 52 s.", "Its runs, timed or not, include those on the perfect crystal, and the semilocal search for the defect's structures."]}}